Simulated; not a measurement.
{"formula": "SrRhSi2", "space_group": "P2_1/m", "property": "surface energy and work function", "of": {"face": "(0 0 1)", "termination": "Si, with Sr at 0.90 Å beneath it as cut"}, "method": {"name": "r²SCAN on a slab", "program": "dft", "known_error": "In our r²SCAN tests, work functions were 0.2 eV too low on average and up to 0.7 (37 faces of 16 crystals), and five elements' mean surface energies within 21% of measurement; compounds' are untested."}, "notes": ["The surface stress is rough: in our test on one face of a metal, it went from 0.8 to 1.9 N/m with the mesh and the thickness.", "The cut breaks 21.4 Sr–Si (3.29 to 3.30 Å), 10.7 Si–Si (2.49 Å) and 10.7 Sr–Sr (3.83 Å) bonds per nm², for the two new faces together.", "The slab is bare and stoichiometric. A learned potential (PET-OMat) chose its cut and starting positions, from which r²SCAN relaxed it. A reconstruction may have been missed, and no other thickness was tried."], "caution": "Some of these results are doubtful; see the notes after them.", "values": {"surface_energy_J_per_m2": 1.01, "work_function_eV": 3.16, "tensile_surface_stress_averaged_over_directions_N_per_m": -0.4, "outer_atoms_move_out_from_slab_middle_A": {"Si": -0.49}}, "structure": {"cell": {"a": 4.625, "b": 4.05, "c": 8.422, "beta": 101.87}, "sites": [["Sr", "2e", 0.0812, 0.25, 0.1971], ["Rh", "2e", 0.3773, 0.25, 0.6095], ["Si", "2e", 0.4719, 0.25, 0.912], ["Si", "2e", 0.8317, 0.25, 0.5124]], "relaxed_in": "r²SCAN", "starting_structure": "a calculated one from the Alexandria database", "slab": {"atoms": 32, "thickness_A": 16.5, "surface_cell": {"a": 6.15, "b": 6.15, "gamma": 82.4}}}, "ground_state": {"method": "r²SCAN", "program": "dft", "energy_above_hull_meV_per_atom": 18, "magnetic_order": "none"}, "notes_on_the_results": {"notes": ["Relaxing forms new Si–Si bonds of 2.35 Å in place of severed ones, and doubles the face's cell.", "It moves Sr atoms by up to 1.3 Å, so the values are of a face that has rearranged, and may no longer end as it was cut."]}, "run_times": {"this_property": ["The learned potential PET-OMat, first guess at the structure, which DFT may not use (8 atoms): 8 s on 4 vCPUs (Intel Xeon).", "The learned potential PET-OMat, screening and relaxations of candidate slabs, 3 runs (at most 112 atoms): from 36 s (1 face) to 3.4 min (15 faces) on 16 vCPUs (AMD EPYC), summing to 4.7 min.", "r²SCAN relaxation in a fixed cell, 2 runs (cell with vacuum): 18 s (24 atoms, 45 k-points, 5 steps) and 47 s (32 atoms, 36 k-points, 9 steps) on 16 vCPUs (AMD EPYC).", "r²SCAN relaxation in a fixed cell (24 atoms, 45 k-points, cell with vacuum, 5 steps): 40 s on 4 vCPUs (AMD EPYC 9R45).", "r²SCAN single point, 2 runs: 32 s (8 atoms, 1,470 k-points) and 80 s (24 atoms, 98 k-points, cell with vacuum) on 4 vCPUs (Intel Xeon).", "r²SCAN single point, 3 runs: from 15 s (8 atoms, 1,470 k-points) to 96 s (32 atoms, 81 k-points, cell with vacuum) on 16 vCPUs (AMD EPYC), summing to 2.1 min.", "r²SCAN single point (24 atoms, 98 k-points, cell with vacuum): 3 s on one H100 GPU.", "Together these used 2.3 vCPU-hours and 3 s of an H100.", "These runs were for 3 cuts of its faces together."]}}